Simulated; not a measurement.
{"formula": "MnRh3", "space_group": "Pm-3m", "property": "magnetocrystalline anisotropy and orbital moments", "method": {"name": "r²SCAN with spin–orbit coupling, in the projected form, by second variation, summed by tetrahedra", "program": "dft", "known_error": "On 20 ferromagnetic metals in our tests, given their measured structures and orders, it had the measured easy direction for 16 and the anisotropy constant within a factor of two for 10, but another order can reverse its sign. r²SCAN has no unique form for spins that can tilt. On 60 random magnets with small cells, in the DFT code but with smearing, older PAW data and coarser k-meshes, the spin–orbit part in its multicollinear form, which we trust less, differed from the projected form's by a median of 21%, and had the other sign for 6. In the projected form, second variation came within 10% of self-consistent runs for 56 of the 58 of those that had both."}, "notes": ["The anisotropy is for 0 K, and includes the dipolar energy. We haven't tested the orbital moments against measurements.", "The remaining notes are on the crystal's structure and ground state.", "r²SCAN can give a metal moments that are too large, or that the real one lacks, and can choose the wrong order."], "caution": "The crystal's structure or ground state is in some doubt; see the notes after the results.", "values": {"anisotropy_constant_MJ_per_m3": 0.16, "anisotropy_energy_meV_per_magnetic_atom": 0.055, "easy_axis": "c", "direction_is_clear_of_the_k_point_error": false, "orbital_moments_μB": {"spins along c": {"Mn": 0.02, "Rh": -0.008}, "spins along [110]": {"Mn": 0.023, "Rh": 0.0}}}, "structure": {"cell": {"a": 3.8}, "sites": [["Mn", "1a", 0, 0, 0], ["Rh", "3c", 0, 0.5, 0.5]], "relaxed_in": "r²SCAN", "starting_structure": "a calculated one, made by putting other elements into a structure from the Materials Project or the Crystallography Open Database and relaxing it with the learned potential PET-OMat"}, "ground_state": {"method": "r²SCAN", "program": "dft", "energy_above_hull_meV_per_atom": 6, "magnetic_order": "antiferromagnetic"}, "notes_on_the_results": {"notes": ["In the calculated order, spins are opposed in 1/3 of the Mn–Mn pairs at 3.80 Å and in 2/3 at 5.37 Å. The real crystal's pattern can be another.", "Spin–orbit coupling is added to the collinear state by second variation. In r²SCAN the spin moments within atomic spheres are Mn ±3.72; Rh ±0.15 and 0.00 μB.", "The easy axis comes out as c. Spins at right angles to it, along [110], cost 0.055 meV per magnetic atom more, so K = 0.160 MJ/m³, to within about 0.096 from the k-points and how they are summed. K is too near its error, so which direction is easier isn't settled. The order has less symmetry than the crystal, and this is for the domain whose spins are reversed by the shortest step along c and kept by that along a.", "In meV per magnetic atom, the energy along [110] less that along c is made of +0.097 from spin–orbit coupling in second variation with smearing, +0.066 from removing the smearing and −0.108 from the dipolar fields between the atoms (without a sample's shape). Half the change in each element's spin–orbit energy is Mn −0.032, Rh +0.136. That splits what two elements cause together equally between them, and would add up to the first part if second order were exact. The shares leave out what removing the smearing adds, so they are at best a rough guide to which element causes the anisotropy.", "Orbital moments are means over a site's atoms, projected on orthogonalised (Löwdin) atomic orbitals, in second variation, and positive where parallel to the atom's spin.", "The dipolar part is summed over the spin density of the run without spin–orbit coupling. It leaves out each atom's field on itself, taking an atom to be all the points that lie nearest to it. With touching spheres as the atoms, it would be −0.109 meV per magnetic atom, in place of −0.108.", "In its projected form, r²SCAN sees the spin density only along the direction that is being tested, so a tilt of the spins away from that direction has no exchange field.", "The finest k-mesh has 11,664 points. The directions' energies are summed on it by tetrahedra, which have no smearing but converge more slowly with the k-mesh. The density, the spin and orbital moments and the elements' shares have a Gaussian smearing of 0.1 eV. The PAW data and the cutoff, of 528 eV, are the defaults of the DFT code.", "The remaining notes are on the crystal's structure and ground state.", "In its magnetic order, a distortion strains the crystal by up to 0.6%, which is averaged out in the structure that is given."]}, "run_times": {"this_property": ["r²SCAN single point (8 atoms, 432 k-points, spin-polarised): 24 s on 4 vCPUs (Intel Xeon).", "NumPy and SciPy, dipolar sum over the spin density: 4 s on 4 vCPUs (Intel Xeon).", "r²SCAN single point with force-theorem magnetic anisotropy, continued from the converged state, 2 runs (8 atoms, 432 k-points, spin-polarised): 3.9 min (3,456-point k-mesh for the non-self-consistent bands) and 8.5 min (11,664-point k-mesh for the non-self-consistent bands) on 4 vCPUs (Intel Xeon).", "Together these used 51 vCPU-minutes."]}}